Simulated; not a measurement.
{"formula": "Sr6Mg7H26", "space_group": "C2/m", "property": "surface energy and band edges", "of": {"face": "(0 0 1)", "terminations": ["2 H, with 2 Mg at 0.70 Å beneath it as cut", "Sr, with 2 H at 0.23 Å beneath it as cut"]}, "method": {"name": "r²SCAN on a slab, with HSE06 for the band edges that are marked so", "program": "dft", "known_error": "In our tests on ten faces, ionisation energies were on average 0.4 eV off in HSE06 and 0.8 in r²SCAN, and up to 1.1 and 1.7 too low (MgO), and seven faces' affinities 0.3 and 0.4 eV off on average, and up to 0.9 and 1.2; the surface energy is untested."}, "notes": ["The band edges are the crystal's own, and leave out the face's states in the gap, which either side may hold.", "The slab's two sides differ, so its energy and stress are their means, and any pair of numbers is in the order of the terminations.", "The slab is bare and stoichiometric. A learned potential (PET-OMat) chose its cut and starting positions, from which r²SCAN relaxed it, with its middle held. A reconstruction may have been missed.", "The remaining notes are on the crystal's structure and ground state.", "The measured crystal that matches it was made under high pressure, and may be only metastable at normal pressure.", "The gap in r²SCAN is typically 20 to 30% too narrow, by our tests."], "values": {"mean_surface_energy_J_per_m2": 0.6, "ionisation_energy_eV": [5.45, 4.76], "electron_affinity_eV": [1.96, 1.26], "ionisation_energy_hse06_eV": [5.78, 5.09], "electron_affinity_hse06_eV": [1.85, 1.16], "filled_surface_states_above_valence_top_eV": 0.16, "mean_tensile_surface_stress_averaged_over_directions_N_per_m": 0.2, "outer_atoms_move_out_from_slab_middle_A": [{"H": {"least": -0.15, "greatest": 0.35}}, {"Sr": -0.49}]}, "structure": {"cell": {"a": 18.14, "b": 5.618, "c": 11.55, "beta": 128.45}, "sites": [["Sr", "4i", 0.1443, 0, 0.4064], ["Sr", "4i", 0.1598, 0, 0.9018], ["Sr", "4i", 0.3512, 0, 0.8455], ["Mg", "2a", 0, 0, 0], ["Mg", "4h", 0, 0.2441, 0.5], ["Mg", "4i", 0.2783, 0, 0.2901], ["Mg", "4i", 0.4844, 0, 0.2207], ["H", "4i", 0.0931, 0, 0.5771], ["H", "4i", 0.1291, 0, 0.1684], ["H", "4i", 0.3503, 0, 0.0764], ["H", "4i", 0.3849, 0, 0.6708], ["H", "4i", 0.4122, 0, 0.4231], ["H", "8j", 0.0124, 0.2264, 0.6789], ["H", "8j", 0.0263, 0.2535, 0.9162], ["H", "8j", 0.2452, 0.2588, 0.6193], ["H", "8j", 0.2483, 0.2662, 0.8537]], "relaxed_in": "r²SCAN", "starting_structure": "a measured one, of the deuterated compound, from the Crystallography Open Database", "slab": {"atoms": 117, "thickness_A": 27.1, "surface_cell": {"a": 5.62, "b": 9.49, "gamma": 107.2}}}, "ground_state": {"method": "r²SCAN", "program": "dft", "energy_above_hull_meV_per_atom": 3, "magnetic_order": "none"}, "notes_on_the_results": {"notes": ["The cut breaks 9.8 Sr–H (2.43 to 2.65 Å) and 5.9 Mg–H (1.90 to 1.94 Å) bonds per nm², besides 2.0 Sr–H (3.14 Å) contacts, for the two new faces together."]}, "run_times": {"this_property": ["The learned potential PET-OMat, first guess at the structure, which DFT may not use (39 atoms): 11 s on 4 vCPUs (AMD EPYC).", "The learned potential PET-OMat, screening and relaxations of candidate slabs, 7 runs: from 11 s (at most 128 atoms) to 15 min (at most 128 atoms, 12 faces) on 16 vCPUs (AMD EPYC), summing to 38 min.", "r²SCAN relaxation in a fixed cell, 7 runs (cell with vacuum): from 36 s (78 atoms, 9 k-points, 5 steps) to 1.7 min (234 atoms, 4 k-points, 4 steps) on 16 vCPUs (AMD EPYC), summing to 7.5 min.", "r²SCAN single point, 14 runs: from 6 s (39 atoms, 48 k-points) to 1.8 min (234 atoms, 6 k-points, cell with vacuum) on 16 vCPUs, summing to 9.4 min.", "r²SCAN single point with band energies, 3 runs (cell with vacuum): from 81 s (117 atoms, 16 k-points, bands at 18 k-points) to 3.6 min (234 atoms, 6 k-points, bands at 14 k-points) on 16 vCPUs (AMD EPYC), summing to 8.2 min.", "r²SCAN single point with band energies, 2 runs (39 atoms, bands at 1 k-point): 10 s (16 k-points) and 14 s (24 k-points) on 4 vCPUs (AMD EPYC).", "HSE06 single point with band energies (39 atoms, 16 k-points, bands at 6 k-points): 27 s on 16 vCPUs (AMD EPYC).", "HSE06 single point, 3 runs (cell with vacuum): from 1.7 min (78 atoms, 9 k-points) to 3.0 min (156 atoms, 2 k-points) on 16 vCPUs, summing to 6.5 min.", "Together these used 19 vCPU-hours.", "These runs were for 4 cuts of its faces together."]}}